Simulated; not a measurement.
{"formula": "LaMg2Sn2", "space_group": "P4/mmm", "property": "relaxed structure and formation energy", "method": {"name": "r²SCAN", "program": "dft", "known_error": "On alloys and other crystals with few anions or none in our tests, it missed measured formation enthalpies by 0.05 eV per atom and volumes by 1.5% on average. Its competing phases and elements may have used any of our builds. Put on one zero, their energies agreed within 0.13 meV per atom in nine of ten, but about one magnetic run in fifty ended in another state."}, "notes": ["A learned potential took the relaxation's first steps, and DFT finished it. No distortion of lower symmetry was looked for, except any that an order of spins or orbitals brings, so the crystal may be unstable against one.", "The values with spin–orbit coupling rest on a further run, with no atom moved. All the others leave it out.", "The hull is built from a list of measured and predicted phases of these elements, in the same method. Most of those were relaxed by a learned potential and then loosely by DFT, which in a few left the potential's cell as it was.", "The states at the Fermi level are averaged over about 0.1 eV.", "The formation energy is relative to double hcp La, hcp Mg and grey Sn.", "r²SCAN puts grey tin, the reference for Sn, about 0.1 eV per atom too far below white tin, the metal (against the real difference in Mehl et al., arXiv:2010.07168). So a metal's formation energy can be about 0.1 eV too high for each Sn atom, as our fit to measured intermetallics also finds, with a wide scatter. That changes its energy above the hull only where elemental Sn is a competing phase."], "structure": {"cell": {"a": 4.54, "c": 6.506}, "sites": [["La", "1a", 0, 0, 0], ["Mg", "2e", 0, 0.5, 0.5], ["Sn", "2h", 0.5, 0.5, 0.2145]], "relaxed_in": "r²SCAN", "before_relaxation": {"source": "a calculated one from the Alexandria database", "space_group": "P4/mmm", "cell": {"a": 4.491, "c": 6.71}, "sites": [["La", "1a", 0, 0, 0], ["Mg", "2e", 0, 0.5, 0.5], ["Sn", "2h", 0.5, 0.5, 0.2129]]}}, "values": {"formation_energy_eV_per_atom": -0.523, "energy_above_hull_meV_per_atom": 55, "cohesive_energy_eV_per_atom": 3.3, "band_gap_eV": 0.0, "states_at_fermi_level_per_eV_per_atom": 0.38, "unenhanced_sommerfeld_coefficient_mJ_per_K2_per_mol_of_atoms": 0.91, "density_g_per_cm3": 5.26, "volume_Å3_per_atom": 26.82, "magnetic_order": "none", "formation_energy_with_spin_orbit_eV_per_atom": -0.526, "band_gap_with_spin_orbit_eV": 0.0, "states_at_fermi_level_with_spin_orbit_per_eV_per_atom": 0.39, "dimensions_of_bonding": 3, "is_polar": false, "nearest_neighbours_Å": {"Sn–Sn": 2.79, "Mg–Sn": 2.93, "La–Sn": 3.5}, "neighbours": {"La": "8 Sn at 3.50 Å and 8 Mg at 3.97 Å", "Mg": "4 Sn at 2.93 Å, 4 Mg at 3.21 Å and 4 La at 3.97 Å", "Sn": "1 Sn at 2.79 Å, 4 Mg at 2.93 Å and 4 La at 3.50 Å"}, "lowest_mixture_of_other_formulas": [{"formula": "La4Mg5Sn6", "space_group": "Cmc2_1", "share_of_atoms": 0.682, "formation_energy_eV_per_atom": -0.69, "structure_is_from": "Alexandria"}, {"formula": "Mg2Sn", "space_group": "Fm-3m", "share_of_atoms": 0.218, "formation_energy_eV_per_atom": -0.26, "structure_is_from": "the Materials Project"}, {"formula": "La2Mg3Sn6", "space_group": "Cmcm", "share_of_atoms": 0.1, "formation_energy_eV_per_atom": -0.512, "structure_is_by_analogy": true}], "energy_above_that_mixture_meV_per_atom": 55}, "notes_on_the_results": {"notes": ["Another structure of this formula, one from Alexandria in space group I4/mmm, lies 20 meV per atom below the crystal. That structure has a formation energy of −0.543 eV per atom and 26.8 Å³ per atom, and is listed with 5 atoms in its primitive cell. On its own mesh of k-points, that structure's gap is zero in r²SCAN.", "The relaxed crystal is itself among the listed phases, one built by analogy with a form of LaMg₂Si₂.", "No lower state came from starting with parallel or opposed spins."]}, "run_times": {"relaxation_and_ground_state": ["The learned potential PET-MAD, first guess at the structure, which DFT may not use (5 atoms): 13 s on 4 vCPUs (AMD EPYC).", "r²SCAN single point, 9 runs: from 6 s (5 atoms, 256 k-points, light settings) to 22 s (10 atoms, 128 k-points, spin-polarised, light settings) on 4 vCPUs (Intel Xeon), summing to 2.2 min.", "r²SCAN relaxation, 2 runs (5 atoms): 11 s (256 k-points, 5 steps) and 13 s (640 k-points, 3 steps) on 4 vCPUs (Intel Xeon).", "r²SCAN single point with band energies (5 atoms, 360 k-points, bands at 157 k-points): 18 s on 4 vCPUs (Intel Xeon).", "r²SCAN single point with density of states (5 atoms, 245 k-points, 1,960-point k-mesh for the density of states): 9 s on 4 vCPUs (Intel Xeon).", "r²SCAN+SOC single point with density of states (5 atoms, 245 k-points, 1,960-point k-mesh for the density of states): 13 s on 16 vCPUs (AMD EPYC).", "Together these used 17 vCPU-minutes."]}}